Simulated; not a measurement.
{"kind": "a ferroelectric domain wall in a random alloy", "material": "Al₀.₂₅₀Ga₀.₇₅₀N", "phase": "wurtzite (P6₃mc), whose non-polar parent has flat hexagonal layers. That phase is assumed, and needn't be the stable one, nor switch in practice", "condition": "on its own relaxed lattice", "wall": "180° wall on (21-30), an IDB* with a kink every 2½ cells, whose step moves those kinks", "method": "Plane-wave PAW DFT at 0 K, with no applied field and no zero-point energy, in the DFT code, whose builds are named with the runs below. The main method is r²SCAN+rVV10, on whose forces the structures were relaxed. The periodic cell has 216 sites and two walls, and is 28 Å long. It holds one random arrangement (number 3), with the guests spread evenly over the planes, and its lattice is the single domain's, relaxed in the host's shape. The wall's energy is the mean of four walls, from two cells in which the domains have changed places, so that the alloy's local preference for either domain cancels. One wall was then put at four places, 1.0 Å apart, which climbing elastic bands join. The learned potential PET-MAD proposed starts and steps. It relaxed 6 shaken copies of each single domain, 11 of each place of the wall and several starting paths for each band, and DFT tried the lowest. A copy of a single domain in which a row had reversed wasn't counted, though in a rich alloy one can be lower. The values in r²SCAN, PBEsol, LDA and HSE06 are single points on the main method's structures, stretched as each one's lattice of the pure host is, which tend to agree better than separate relaxations would. In a rich alloy the pure host's stretch leaves the other methods under stress. The DFT code's energies are on a shifted 2×2×1 k-mesh, at a cutoff of 540 eV (510 in HSE06). Its search for lower electronic states was on for each of those points, which were closed shells, without spin. Each step reverses only two columns, so its barrier goes by the few cations in those, and no mean is given.", "numerical_checks": "One arrangement in a small cell is only a sample. Along one series of AlScN the wall's energy strayed from a smooth trend by up to about 20%. Barriers hold only for the cell that is named, since in AlN eight lone defects' effects on one changed by 100% of their mean size, on average, in a cell of twice the area.", "series": ["The 180° wall on (21-30), an IDB* with a kink every 2½ cells, whose step moves those kinks, in AlN alloyed with Ga, in arrangement 3, changing the share of its Al that is replaced", "The 180° wall on (21-30), an IDB* with a kink every 2½ cells, whose step moves those kinks, in AlN with about 75% of its Al replaced, in arrangement 3, changing the guests"], "lab_check": "No measured barrier or binding energy was found, nor any directly measured wall energy, so those are unchecked. The main method met five of six marks on walls' structure and gap, which were set beforehand. At GaN's (10-10) wall one domain's Ga layers lie 7.5 pm along c from the other's N layers, against a measured 8 ± 1 (7% less), and the wall expands by 4.7 pm, against 0 ± 4, which is the miss (1.7% of the planes' spacing; Labat et al., doi:10.1021/acsnano.5b03857). That plane is lower than (11-20), as is seen. The gap there is unchanged within 0.4%, where luminescence suggests a fall of 0.55% (arXiv:1607.04036). That met its mark only barely, so small changes of a gap shouldn't be trusted. In GaN with 31% Sc, the steps between facing columns are 2% larger for the metals, and 15% smaller for N, than those imaged in a film that its authors modelled at that share (arXiv:2312.08645).", "wall_energy_mJ_per_m2": {"r²SCAN+rVV10": 368, "r²SCAN": 350, "PBEsol": 347, "LDA": 372, "HSE06": 344}, "agreement": "The methods agree on the sign of the wall's energy, and span 8% of the largest value.", "frame": "The wall lies in the xy plane, with the domain A above it and B below, and a step moves it upwards, so that B grows. From the non-polar parent, A's cations are shifted against its anions towards +x, and B's towards −x, and at a 90° wall both towards +z as well. A row is a line of atoms along x.", "steps": [{"band": 1, "cations_in_the_rows_that_reverse": {"Ga": 3, "Al": 1}, "barrier_upwards_and_downwards_eV": {"r²SCAN+rVV10": [1.157, 1.204], "r²SCAN": [1.161, 1.205], "PBEsol": [1.077, 1.12], "LDA": [1.121, 1.155], "HSE06": [1.163, 1.202]}}, {"band": 2, "cations_in_the_rows_that_reverse": {"Al": 1, "Ga": 3}, "barrier_upwards_and_downwards_eV": {"r²SCAN+rVV10": [1.187, 1.152], "r²SCAN": [1.189, 1.155], "PBEsol": [1.106, 1.072], "LDA": [1.144, 1.116], "HSE06": [1.188, 1.155]}}, {"band": 3, "cations_in_the_rows_that_reverse": {"Ga": 3, "Al": 1}, "barrier_upwards_and_downwards_eV": {"r²SCAN+rVV10": [1.15, 1.178], "r²SCAN": [1.154, 1.182], "PBEsol": [1.074, 1.1], "LDA": [1.118, 1.139], "HSE06": [1.158, 1.184]}}], "in_r²SCAN+rVV10": {"lattice_Å": {"a": 3.157, "c": 5.13}, "shift_between_the_domains_as_a_share_of_the_pure_host's": 1.068, "wall's_area_in_the_cell_Å2": 85.7, "pure_host's_wall_energy_mJ_per_m2": 292, "bonds_and_charges": {"about": "An ion's neighbours are the counter-ions within 1.27 times the mean of its three shortest bonds.", "in_a_single_domain": {"Ga": {"ions_by_number_of_neighbours": {"4": 81}, "shortest_mean_longest_bond_Å": [1.932, 1.943, 1.965], "least_and_most_Bader_charge": [1.66, 1.67]}, "N": {"least_and_most_Bader_charge": [-2.28, -1.67]}, "Al": {"ions_by_number_of_neighbours": {"4": 27}, "shortest_mean_longest_bond_Å": [1.882, 1.892, 1.906], "least_and_most_Bader_charge": [2.5, 2.5]}}, "within_2.9_Å_of_the_walls": {"Ga": {"ions_by_number_of_neighbours": {"4": 36}, "shortest_mean_longest_bond_Å": [1.897, 1.938, 1.996], "least_and_most_Bader_charge": [1.66, 1.68]}, "N": {"least_and_most_Bader_charge": [-2.28, -1.67]}, "Al": {"ions_by_number_of_neighbours": {"4": 12}, "shortest_mean_longest_bond_Å": [1.854, 1.885, 1.923], "least_and_most_Bader_charge": [2.5, 2.5]}}}}, "gap_on_the_k-mesh,_which_misses_Γ,_in_a_single_domain_and_with_the_walls_eV": {"r²SCAN+rVV10": [3.84, 3.84], "HSE06": [4.71, 4.72]}, "structure_in_r²SCAN+rVV10": {"about": "The atoms within 2.9 Å of the plane where the domains were joined, in Å.", "cell": [[10.261, 0.0, 0.0], [0.0, 8.353, 0.0], [-0.004, 2.981, 28.001]], "atoms": ["Ga -0.450 2.379 -2.773", "N 2.758 2.395 -2.777", "Ga 4.699 2.387 -2.792", "N 7.865 2.430 -2.781", "Ga 2.121 4.183 -2.431", "N 0.190 4.170 -2.440", "Al 7.260 4.178 -2.421", "N 5.372 4.172 -2.449", "Al -0.441 7.764 -1.735", "N 2.749 7.744 -1.777", "Ga 4.688 7.759 -1.745", "N 7.931 7.718 -1.721", "Ga 2.121 1.177 -1.438", "N 0.126 1.160 -1.395", "Ga 7.299 1.165 -1.442", "N 5.320 1.183 -1.438", "Ga -0.430 4.815 -0.736", "N 2.758 4.789 -0.728", "Ga 4.733 4.800 -0.741", "N 7.844 4.810 -0.753", "Ga 2.142 6.552 -0.390", "N 0.167 6.595 -0.408", "Al 7.279 6.552 -0.390", "N 5.370 6.563 -0.401", "Al 0.244 1.798 0.382", "N 2.150 1.786 0.404", "Ga 5.399 1.798 0.397", "N 7.372 1.758 0.408", "Ga 2.809 3.541 0.754", "N -0.330 3.535 0.720", "Ga 7.946 3.547 0.731", "N 4.782 3.558 0.748", "Ga 0.242 7.187 1.438", "N 2.229 7.137 1.462", "Ga 5.399 7.166 1.447", "N 7.393 7.193 1.387", "Ga 2.830 0.586 1.743", "N -0.390 0.632 1.717", "Al 7.981 0.584 1.725", "N 4.760 0.596 1.749", "Ga 0.292 4.178 2.428", "N 2.246 4.196 2.487", "Ga 5.387 4.180 2.460", "N 7.324 4.183 2.438", "Al 2.846 5.963 2.776", "N -0.365 5.961 2.782", "Ga 7.960 5.977 2.768", "N 4.742 5.979 2.825"]}, "run_times": ["r²SCAN+rVV10 relaxation of the unit cell, with starts or steps proposed by the learned potential PET-MAD, and its Berry phases (4 atoms): 26 s on 8 vCPUs (AMD EPYC).", "r²SCAN+rVV10 relaxations and elastic bands of a clean wall in the DFT code, with starts or steps proposed by the learned potential PET-MAD (108 atoms): 710 s on 8 vCPUs (AMD EPYC).", "r²SCAN+rVV10 single points, with a search for lower electronic states (108 atoms): 142 s on 8 vCPUs (AMD EPYC).", "r²SCAN+rVV10 relaxations of the alloy's two single domains, in the DFT code, with starts or steps proposed by the learned potential PET-MAD (216 atoms): 960 s on 16 vCPUs (Intel Xeon).", "r²SCAN+rVV10 relaxations of the alloy with the wall at one place, in the DFT code, with starts or steps proposed by the learned potential PET-MAD, 5 runs (216 atoms): 264 to 652 s each on 16 vCPUs (AMD EPYC, Intel Xeon).", "r²SCAN+rVV10 elastic bands of one step of the wall, in the DFT code, with starts or steps proposed by the learned potential PET-MAD, 3 runs (216 atoms): 1,067 to 1,253 s each on 16 vCPUs (AMD EPYC, Intel Xeon).", "r²SCAN+rVV10 single points, with a search for lower electronic states (216 atoms): 628 s on 16 vCPUs (AMD EPYC).", "r²SCAN relaxation of the unit cell, with starts or steps proposed by the learned potential PET-MAD, and its Berry phases (4 atoms): 22 s on 8 vCPUs (AMD EPYC).", "r²SCAN single points, with a search for lower electronic states (216 atoms): 721 s on 16 vCPUs (Intel Xeon).", "PBEsol relaxation of the unit cell, with starts or steps proposed by the learned potential PET-MAD, and its Berry phases (4 atoms): 20 s on 8 vCPUs (AMD EPYC).", "PBEsol single points, with a search for lower electronic states (216 atoms): 759 s on 16 vCPUs (Intel Xeon).", "LDA relaxation of the unit cell, with starts or steps proposed by the learned potential PET-MAD, and its Berry phases (4 atoms): 17 s on 8 vCPUs (AMD EPYC).", "LDA single points, with a search for lower electronic states (216 atoms): 362 s on 16 vCPUs (AMD EPYC).", "HSE06 relaxation of the unit cell, with starts or steps proposed by the learned potential PET-MAD (4 atoms): 19 s on 8 vCPUs (AMD EPYC).", "HSE06 single points, with a search for lower electronic states (216 atoms): 17,693 s on 16 vCPUs (Intel Xeon)."]}